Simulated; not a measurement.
{"formula": "Ca2Au2AsP", "space_group": "P-6m2", "property": "optical response and colour of a metal", "method": {"name": "r²SCAN", "program": "dft", "known_error": "In our tests on 21 metals, its reflectance near 633 nm missed the measured one by 4 percentage points in the median, but by 19 to 28 in copper, TiN and AuAl₂, and in an earlier test by 38 in VN."}, "notes": ["The spectrum is that of independent particles, without local fields or spin–orbit coupling. The free electrons' damping isn't calculated, but taken as 0.1 eV. The transitions between bands are smeared by 0.1 eV, and their lifetimes, which would smooth peaks and dips, are left out.", "A reflectance is a flat surface's at normal incidence, and the colour is that of its mirror reflection in daylight. They and ε are means over polarisations. The film is free-standing and has that mean ε, and the sunlight is AM1.5G. The sphere is far smaller than the wavelength, and a value for a range is a mean over photon energy.", "r²SCAN puts the filled d bands of Au too high, so any transitions from them begin too low, in a true metal by some tenths of an eV."], "caution": "Some of these results are doubtful; see the notes after them.", "structure": {"cell": {"a": 4.342, "c": 7.943}, "sites": [["Ca", "2g", 0, 0, 0.2454], ["Au", "1c", "1/3", "2/3", 0], ["Au", "1f", "2/3", "1/3", 0.5], ["As", "1d", "1/3", "2/3", 0.5], ["P", "1e", "2/3", "1/3", 0]], "relaxed_in": "r²SCAN", "starting_structure": "a calculated one from the Open Quantum Materials Database"}, "values": {"unscreened_plasma_energy_of_free_electrons_eV": null, "polarisation_of_plasmon_and_onset": "none, as they are those of the mean ε", "lowest_plasmon_eV": null, "interband_onset_eV": null, "reflectance_percent": {"450 nm": 43, "550 nm": 48, "633 nm": 47, "650 nm": 46}, "permittivity_at_633_nm": {"ε1": 19, "ε2": 17}, "interband_ε2": {"0.5 eV": 8.9, "0.75 eV": 11, "1 eV": 10, "1.25 eV": 6.6, "1.5 eV": 5.7, "2 eV": 18, "3 eV": 14, "5 eV": 7.2}, "colour_CIELAB": {"L*": 75, "a*": -2, "b*": 4, "C*": 5}, "sunlight_absorbed_by_an_opaque_piece_percent": 58, "daylight_through_a_10_nm_film_percent": 23, "width_of_hyperbolic_range_eV": 0.0, "absorption_of_a_small_sphere_in_water_um2_per_um3": {"400 to 700 nm": 12, "700 to 1350 nm": 2.8}, "mean_interband_ε2_from_800_to_2500_nm": 8.7}, "ground_state": {"method": "r²SCAN", "program": "dft", "energy_above_hull_meV_per_atom": 9, "magnetic_order": "none"}, "notes_on_the_results": {"notes": ["In this method it is a semimetal, whose few free carriers depend on how the Fermi level is smeared. Their plasma energy comes out about 1.4 eV (1.7 across c and 0.4 along c), which is too rough to count as a value, and the plasmon gets none either.", "Up to 8 eV, the mean ε₂ of the transitions between bands has local peaks of 12 at 0.8 eV and 19 at 2.2 eV. It is already over 1 at 0.3 eV, the lowest energy that is looked at, so no onset is given.", "At 633 nm, depending on the polarisation, it reflects 45% across c and 52% along c, a contrast of 8 points by the unrounded values.", "The absorption of a small sphere of it in water has no strong, clear peak between 0.5 and 5 eV, but rises to 48 μm² per μm³ by 5 eV. The sphere's plasmon needs ε₁ near −3.5 and a small ε₂.", "From 4.68 eV to 7.29 eV, ε₁ is negative for one polarisation and positive for another, and that is the widest of several such stretches. But to count as hyperbolic it has to be larger in size than ε₂ in both, and no such range is 0.05 eV wide. Within that stretch it comes nearest at 5.36 eV, where ε is −2.6 + 6.8i across c and 4.8 + 7.3i along c."]}, "run_times": {"this_property": ["r²SCAN single point with independent-particle optics (6 atoms, 600 k-points, 87 bands, k·p interpolation between the k-points): 62 s on 4 vCPUs (AMD EPYC)."]}}